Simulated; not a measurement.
{"material": "amorphous SiO₂/largely crystalline HfO₂ with an oxide layer of 75% Nb and 25% Al", "family": "dipole layers between amorphous silica and largely crystalline hafnia", "design": {"dopant": "Nb", "codopant": "Al", "share": 25}, "added_cations_1e14_per_cm2": {"Al": 1.81, "Nb": 5.44}, "method": "Learned potentials made this structure. NEP89 quenched the two films, and PET-MAD relaxed them, and then, with every mass set to 25 u, melted the middle of the stack at 5000 K, held it at 3200 K for 4.5 ps, cooled it to 1400 K in 9 ps and then to 100 K, and relaxed it. r²SCAN at 500 eV (PAW, Γ point, dipole correction) then relaxed it for up to 12 steps, towards 0.12 eV/Å. Atoms tagged 0 stayed where the potentials put them, and those tagged 2 moved as one body. The undoped stacks' and crystalline oxides' values were calculated beforehand in the DFT code, with the same PAW files. A threshold shift is the vacuum step of a blank, which is the same stack with a layer of HfO₂, less this stack's.", "check_against_measurements": "This method missed its check: for six elements, differences between mean shifts were 0.32 V off, where 0.25 was allowed and predicting no change gives 0.44. That supports a large change's direction, and not its size. The other quantities are unchecked. Measured with Al alone, in other stacks: +40 mV for each 10¹⁴/cm² (Suarez-Segovia et al., IEEE Electron Device Letters), and +0.12 V for 0.56 nm of its oxide (Zheng et al., IEEE Transactions on Electron Devices, 2022). No measured shift was compared for Nb.", "limits": "There is no silicon channel, gate metal or fixed charge, and the layer was put at the interface by hand. The potentials have no explicit long-range electrostatics. PET-MAD's energies favour large dipoles more than r²SCAN's do, so it probably exaggerates differences between layers. The slab's free faces can set its gap. The melt's height is fixed by an assumed volume for each oxide, which the added thickness mostly repeats.", "note": "This is one small glass. Its step scatters from glass to glass by 0.6 to 1.2 V, depending on the layer, so only the mean of many is a prediction. A state's shares are as the DFT code divides it among the atoms, and another division would give other shares.", "zero_of_the_shifts": "The blank only adds HfO₂ to HfO₂, which should shift nothing, yet its vacuum step lies 0.26 ± 0.05 V from that of the stack with no layer, for an unknown cause. So the zero of these shifts is unsure by about that much, and those from the blank were mostly more negative than the measured ones. This layer's mean shift is negative from the blank and positive from the stack with no layer, so the calculation doesn't show which way it moves a threshold.", "threshold_shift_of_all_cells_V": {"mean": -0.023, "standard_error": 0.067, "cells": 127, "mean_from_the_stack_with_no_layer": 0.238}, "r2SCAN": {"vacuum_step_hafnia_less_silica_eV": -2.087, "slab_gap_eV": 2.992, "highest_filled_state_shares": {"O": 0.95, "Si": 0.01, "Hf": 0.02, "Nb": 0.0, "Al": 0.01}, "lowest_empty_state_shares": {"O": 0.32, "Si": 0.0, "Hf": 0.03, "Nb": 0.65, "Al": 0.0}, "threshold_shift_V": 0.246, "largest_force_left_eV_per_angstrom": 0.962, "dopants": {"Al": {"effective_coordination_number": 3.88, "oxygen_bond_angstrom": 1.769, "share_of_its_oxygens_on_Si": 0.14, "share_of_its_oxygens_on_Hf": 0.71}, "Nb": {"effective_coordination_number": 5.1, "oxygen_bond_angstrom": 1.955, "share_of_its_oxygens_on_Si": 0.12, "share_of_its_oxygens_on_Hf": 0.58}}, "Si_O_Si_bridges": 45, "oxygens_on_one_Si": 6, "O_O_bonds": 0}, "structure_from_the_learned_potentials": {"cell_angstrom": [10.5, 10.5, 30.0], "elements": "O Si O Si O O Si Si O Si O Si O O O O Si O O O O Si Si O O O Si O O O O O Si O O O O Si O O O O Si O O Si Si Si O O O Si O O Si O O O O O O Si Si O O O O O Si Si Si Si O Hf O O Hf O O O Hf Hf O O O Hf O Hf O Hf O O Hf O O O O Hf O O O O O Hf Hf O O Hf Hf O O Hf Hf O Hf O O Hf O O O O O O O O Hf O Hf O Hf O O O O O O Hf O O O Hf Hf Hf Nb Nb O O O O O O O O Nb O O O O O O O Al O Nb O Al Nb Nb O", "tags": "00111000011111000101011110011001010101110110101111110011011000000000001111222222211212111121222212111111212122222222212111122221112212121111211111111111111111111111111111", "positions_angstrom": [[10.264, 2.8, 5.741], [2.263, 7.018, 7.285], [5.864, 8.062, 12.644], [7.524, 0.785, 12.525], [4.019, 7.643, 10.831], [3.798, 2.827, 8.53], [10.419, 5.594, 7.78], [8.931, 3.667, 6.249], [3.517, 6.931, 6.282], [5.77, 6.599, 13.398], [5.372, 1.842, 10.192], [3.985, 2.648, 10.112], [8.616, 4.236, 11.715], [4.768, 10.025, 11.115], [2.628, 7.058, 8.866], [5.298, 7.05, 8.106], [6.586, 6.3, 8.698], [7.861, 9.972, 13.422], [7.691, 7.498, 8.763], [8.882, 6.7, 10.98], [1.378, 5.684, 7.102], [1.521, 1.596, 11.772], [4.538, 8.672, 11.933], [9.027, 2.33, 10.086], [0.746, 0.248, 11.306], [4.754, 1.205, 6.589], [3.985, 2.627, 6.926], [7.193, 0.284, 10.999], [2.022, 1.524, 13.32], [5.816, 10.239, 8.559], [1.142, 0.468, 6.371], [4.498, 5.81, 12.822], [9.658, 3.0, 8.811], [3.007, 2.725, 15.604], [2.437, 2.69, 6.377], [2.811, 3.966, 13.196], [10.167, 6.987, 8.557], [7.785, 5.593, 11.44], [4.134, 4.045, 10.889], [5.373, 6.916, 14.976], [7.506, 3.908, 5.463], [1.414, 8.274, 10.836], [5.817, 0.301, 10.138], [3.308, 9.922, 7.681], [0.504, 2.878, 11.662], [5.055, 7.336, 6.519], [0.57, 9.536, 10.258], [9.066, 7.569, 9.623], [6.665, 5.629, 10.217], [8.881, 1.668, 12.543], [9.529, 9.043, 10.087], [3.416, 4.903, 12.061], [1.452, 8.335, 6.777], [1.031, 9.946, 8.777], [2.528, 7.176, 10.455], [2.752, 1.821, 10.747], [5.306, 8.948, 6.295], [2.287, 5.818, 11.309], [7.096, 5.831, 12.898], [5.923, 6.235, 5.653], [10.247, 4.506, 8.963], [1.723, 9.815, 7.356], [6.281, 4.722, 6.224], [6.855, 5.044, 7.714], [4.933, 3.802, 6.296], [8.547, 2.899, 7.632], [9.44, 5.187, 6.559], [0.447, 2.175, 8.226], [0.943, 2.064, 6.656], [4.836, 10.209, 7.253], [2.189, 2.892, 14.235], [9.388, 2.837, 11.584], [2.302, 9.697, 15.608], [0.85, 10.045, 16.913], [0.57, 6.407, 24.473], [0.564, 8.849, 24.535], [9.319, 2.461, 24.112], [2.315, 6.456, 22.515], [4.065, 6.406, 24.472], [2.316, 1.209, 22.531], [2.315, 7.702, 24.104], [4.28, 2.78, 17.162], [7.579, 10.398, 20.864], [9.316, 9.181, 22.722], [8.535, 2.802, 17.63], [5.818, 2.461, 24.112], [4.016, 0.53, 20.645], [5.946, 1.291, 20.329], [5.954, 10.327, 18.952], [2.291, 6.926, 20.472], [5.813, 6.46, 22.514], [5.697, 2.748, 19.002], [0.569, 5.044, 22.997], [2.316, 3.927, 22.715], [7.567, 8.849, 24.537], [0.567, 3.606, 24.531], [8.893, 0.09, 18.604], [9.316, 7.705, 24.105], [7.508, 5.144, 20.857], [0.526, 0.072, 20.943], [7.614, 7.701, 20.612], [2.526, 6.826, 15.355], [7.209, 8.754, 16.958], [9.348, 6.546, 20.313], [4.066, 10.296, 23.013], [2.572, 2.983, 19.381], [9.319, 6.457, 22.518], [9.92, 3.545, 16.008], [7.568, 10.297, 23.015], [5.818, 3.932, 22.718], [7.568, 1.164, 24.49], [2.317, 2.459, 24.113], [0.566, 10.296, 23.014], [9.32, 3.927, 22.713], [7.57, 5.043, 22.994], [0.57, 1.162, 24.489], [4.065, 8.847, 24.533], [9.295, 1.035, 20.436], [4.068, 1.161, 24.488], [7.785, 2.42, 20.444], [3.395, 8.429, 19.98], [6.205, 5.348, 18.698], [0.211, 2.373, 19.839], [5.818, 9.185, 22.725], [7.57, 3.606, 24.528], [5.817, 1.213, 22.531], [5.816, 7.703, 24.104], [2.08, 5.832, 18.754], [7.503, 8.981, 19.054], [9.469, 4.851, 19.092], [4.066, 5.043, 22.996], [2.316, 9.182, 22.722], [0.441, 7.662, 20.462], [9.318, 1.208, 22.532], [1.922, 10.398, 18.622], [7.565, 6.409, 24.468], [4.031, 0.888, 17.595], [2.11, 1.14, 20.208], [0.742, 5.122, 20.87], [0.992, 4.191, 17.351], [4.066, 3.604, 24.529], [7.56, 3.876, 19.061], [4.111, 9.581, 18.492], [5.892, 6.407, 20.4], [3.58, 8.492, 15.048], [8.808, 7.352, 16.456], [8.366, 3.318, 14.94], [9.752, 9.071, 16.263], [1.197, 7.897, 17.433], [6.453, 1.638, 13.387], [3.457, 8.736, 13.171], [4.204, 8.178, 16.963], [5.251, 9.6, 14.974], [10.188, 5.945, 16.151], [5.529, 6.502, 17.095], [5.71, 7.746, 18.831], [8.917, 7.528, 18.444], [0.71, 3.443, 14.6], [7.576, 0.744, 15.866], [8.011, 7.806, 14.785], [7.335, 6.058, 16.61], [4.063, 5.668, 20.868], [8.733, 1.112, 17.152], [5.786, 2.867, 16.046], [0.981, 4.072, 19.26], [10.397, 1.336, 16.547], [6.959, 2.299, 14.936], [1.556, 6.247, 16.865], [7.093, 9.472, 15.074], [4.254, 5.215, 17.036]]}, "structure_after_r2SCAN": {"cell_angstrom": [10.5, 10.5, 30.0], "elements": "O Si O Si O O Si Si O Si O Si O O O O Si O O O O Si Si O O O Si O O O O O Si O O O O Si O O O O Si O O Si Si Si O O O Si O O Si O O O O O O Si Si O O O O O Si Si Si Si O Hf O O Hf O O O Hf Hf O O O Hf O Hf O Hf O O Hf O O O O Hf O O O O O Hf Hf O O Hf Hf O O Hf Hf O Hf O O Hf O O O O O O O O Hf O Hf O Hf O O O O O O Hf O O O Hf Hf Hf Nb Nb O O O O O O O O Nb O O O O O O O Al O Nb O Al Nb Nb O", "tags": "00111000011111000101011110011001010101110110101111110011011000000000001111222222211212111121222212111111212122222222212111122221112212121111211111111111111111111111111111", "positions_angstrom": [[10.264, 2.8, 5.741], [2.263, 7.018, 7.285], [5.874, 8.029, 12.561], [7.555, 0.79, 12.463], [4.041, 7.631, 10.769], [3.798, 2.827, 8.53], [10.419, 5.594, 7.78], [8.931, 3.667, 6.249], [3.517, 6.931, 6.282], [5.77, 6.57, 13.305], [5.392, 1.872, 10.191], [3.977, 2.628, 10.106], [8.67, 4.254, 11.699], [4.828, 10.038, 11.068], [2.628, 7.058, 8.866], [5.298, 7.05, 8.106], [6.586, 6.3, 8.698], [7.909, 9.942, 13.306], [7.691, 7.498, 8.763], [8.888, 6.709, 10.971], [1.378, 5.684, 7.102], [1.517, 1.577, 11.73], [4.573, 8.677, 11.838], [9.018, 2.33, 10.081], [0.714, 0.244, 11.295], [4.754, 1.205, 6.589], [3.985, 2.627, 6.926], [7.248, 0.318, 10.929], [1.98, 1.528, 13.29], [5.816, 10.239, 8.559], [1.142, 0.468, 6.371], [4.486, 5.78, 12.784], [9.658, 3.0, 8.811], [2.864, 2.734, 15.58], [2.437, 2.69, 6.377], [2.708, 4.013, 13.227], [10.167, 6.987, 8.557], [7.809, 5.583, 11.41], [4.065, 4.012, 10.914], [5.42, 6.901, 14.881], [7.506, 3.908, 5.463], [1.423, 8.287, 10.835], [5.857, 0.339, 10.102], [3.308, 9.922, 7.681], [0.529, 2.877, 11.6], [5.055, 7.336, 6.519], [0.562, 9.531, 10.249], [9.068, 7.574, 9.612], [6.672, 5.618, 10.21], [8.895, 1.695, 12.544], [9.523, 9.045, 10.081], [3.354, 4.894, 12.064], [1.452, 8.335, 6.777], [1.031, 9.946, 8.777], [2.528, 7.185, 10.447], [2.77, 1.751, 10.728], [5.306, 8.948, 6.295], [2.264, 5.844, 11.314], [7.102, 5.8, 12.86], [5.923, 6.235, 5.653], [10.247, 4.506, 8.963], [1.723, 9.815, 7.356], [6.281, 4.722, 6.224], [6.855, 5.044, 7.714], [4.933, 3.802, 6.296], [8.547, 2.899, 7.632], [9.44, 5.187, 6.559], [0.447, 2.175, 8.226], [0.943, 2.064, 6.656], [4.836, 10.209, 7.253], [2.046, 2.894, 14.204], [9.411, 2.843, 11.565], [2.221, 9.754, 15.406], [0.87, 9.979, 16.822], [0.478, 6.283, 24.274], [0.473, 8.725, 24.335], [9.227, 2.337, 23.912], [2.224, 6.332, 22.315], [3.973, 6.282, 24.272], [2.225, 1.085, 22.331], [2.224, 7.578, 23.904], [4.14, 2.544, 17.103], [7.525, 10.31, 20.69], [9.224, 9.057, 22.522], [8.52, 2.812, 17.399], [5.726, 2.337, 23.913], [3.943, 0.422, 20.446], [5.892, 1.181, 20.164], [5.897, 10.235, 18.804], [2.212, 6.777, 20.301], [5.721, 6.336, 22.314], [5.57, 2.635, 18.838], [0.477, 4.92, 22.797], [2.224, 3.803, 22.516], [7.475, 8.725, 24.337], [0.475, 3.482, 24.331], [8.818, 0.058, 18.431], [9.224, 7.581, 23.905], [7.37, 5.033, 20.598], [0.431, -0.041, 20.742], [7.515, 7.592, 20.43], [2.501, 6.917, 15.056], [7.178, 8.692, 16.787], [9.274, 6.443, 20.106], [3.975, 10.172, 22.813], [2.482, 2.764, 18.96], [9.227, 6.333, 22.318], [9.692, 3.917, 15.819], [7.476, 10.173, 22.815], [5.726, 3.808, 22.518], [7.476, 1.04, 24.29], [2.225, 2.335, 23.913], [0.475, 10.172, 22.814], [9.228, 3.803, 22.514], [7.478, 4.919, 22.794], [0.478, 1.038, 24.29], [3.973, 8.723, 24.333], [9.238, 0.977, 20.248], [3.976, 1.037, 24.288], [7.703, 2.336, 20.174], [3.504, 8.169, 19.893], [5.946, 5.234, 18.453], [0.184, 2.314, 19.784], [5.726, 9.061, 22.526], [7.478, 3.482, 24.328], [5.725, 1.089, 22.331], [5.724, 7.579, 23.904], [2.078, 5.584, 18.674], [7.476, 8.907, 18.89], [9.392, 4.752, 18.863], [3.974, 4.919, 22.796], [2.224, 9.058, 22.522], [0.383, 7.537, 20.28], [9.226, 1.084, 22.332], [1.968, 10.213, 18.547], [7.473, 6.285, 24.268], [3.997, 0.662, 17.316], [2.027, 1.054, 20.048], [0.632, 4.984, 20.683], [0.932, 4.17, 17.133], [3.974, 3.48, 24.329], [7.402, 3.802, 18.82], [4.069, 9.453, 18.401], [5.75, 6.318, 20.184], [3.502, 8.568, 14.882], [8.823, 7.293, 16.281], [8.175, 3.425, 14.778], [9.842, 8.906, 16.227], [1.446, 7.678, 17.351], [6.427, 1.576, 13.319], [3.448, 8.808, 13.02], [4.23, 8.248, 16.755], [5.253, 9.622, 14.781], [10.164, 5.92, 15.912], [5.51, 6.564, 16.897], [5.696, 7.684, 18.608], [8.878, 7.454, 18.304], [0.548, 3.419, 14.535], [7.592, 0.734, 15.738], [8.02, 7.794, 14.657], [7.315, 6.001, 16.524], [3.991, 5.467, 20.713], [8.796, 1.118, 16.98], [5.674, 2.826, 16.005], [0.889, 3.984, 19.013], [10.481, 1.171, 16.517], [6.864, 2.286, 14.872], [1.867, 6.1, 16.678], [7.066, 9.478, 14.928], [3.889, 5.59, 16.831]]}, "run_times": ["melt and quench of 2 cells with the learned potential PET-MAD, 64 runs (170 atoms): 2,141 to 6,332 s each on 4 vCPUs (AMD EPYC, Intel Xeon).", "r²SCAN relaxation, 128 runs (170 atoms): 119 to 1,205 s each on 16 vCPUs (AMD EPYC, Intel Xeon).", "HSE06 single point, 4 runs (170 atoms): 407 to 812 s each on 16 vCPUs (AMD EPYC)."]}